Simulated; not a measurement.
{"formula": "Cs6OTe2", "space_group": "Fm-3m", "property": "refractive index and optical absorption", "method": {"name": "r²SCAN+rVV10 by independent particles, moved to HSE06's gap, without excitons, local fields, phonons or spin–orbit coupling", "program": "dft", "known_error": "In our tests on 54 crystals with direct gaps over 1.2 eV, it missed the refractive index measured below the gap by 3% on average, while Abbe numbers were about a quarter too high, and absorption near the edge was often only half the measured."}, "notes": ["If p, d or f levels of Te form a band edge, spin–orbit coupling mixes them, which can brighten a weak or forbidden transition, though not one that parity forbids.", "The onsets share the error of HSE06's gap. In our tests on 150 semiconductors to which it gave 1 to 4 eV, HSE06 missed the measured gap by 0.3 eV on average, and was up to about 1 eV too narrow in ionic ones.", "The remaining notes are on the crystal's structure and ground state.", "The gap in r²SCAN+rVV10 is typically 20 to 30% too narrow, by our tests.", "With spin–orbit coupling a gap in r²SCAN+rVV10 is usually too narrow, so it needn't be nearer the real one than the gap without."], "caution": "Some of these results are doubtful; see the notes after them.", "values": {"refractive_index_at_long_wavelengths": 2.09, "electronic_permittivity": 4.36, "refractive_index_at_589_nm": 2.23, "abbe_number": null, "onset_of_direct_absorption_at_1_per_μm_eV": 3.09, "onset_above_band_gap_eV": 0.52, "onset_of_direct_absorption_at_10_per_μm_eV": 3.49, "direct_absorption_at_589_nm_per_μm": 0, "efficiency_of_an_ideal_solar_cell_0.5_μm_thick_by_direct_absorption_percent": 5.9}, "structure": {"cell": {"a": 11.398}, "sites": [["Cs", "24e", 0.2432, 0, 0], ["O", "4a", 0, 0, 0], ["Te", "8c", 0.25, 0.25, 0.25]], "relaxed_in": "r²SCAN+rVV10", "starting_structure": "a guess, made by putting other elements into another crystal's structure, and relaxing or resizing it with learned potentials"}, "ground_state": {"method": "r²SCAN+rVV10", "program": "dft", "energy_above_hull_meV_per_atom": 0, "magnetic_order": "none"}, "notes_on_the_results": {"notes": ["Every transition is moved up by 0.38 eV, which makes the least direct gap 2.57 eV, as in HSE06. That is also its band gap.", "The transition across r²SCAN+rVV10's least direct gap, at Γ, is weak: its Kane energy 2|p|²/m is 0.80 eV, as a mean over polarisations. That is summed over the 3 transitions within about 0.03 eV of the lowest. The first transition at that point whose mean Kane energy is 1 eV or more lies 0.52 eV higher.", "Direct absorption that is under 1 per μm, but can still matter in a thick piece, begins at the least direct gap of 2.57 eV.", "Up to 10 eV, the mean ε₂, smoothed by 0.1 eV, has peaks of 6.3 at 3.9 eV, 6.1 at 4.8 eV and 3.9 at 7.2 eV.", "The index rises by 0.1463 from 656 to 486 nm, for an Abbe number of 8.4, which doesn't count, since the crystal absorbs at or near those wavelengths.", "Sunlight (AM1.5G) offers 5.4 mA/cm² above the band gap of 2.57 eV, of which a film 500 nm thick on a mirror, with no reflection at its front, absorbs 2.9. With only the radiative loss of a perfect absorber with that gap, a film's efficiency would be 5.9%.", "Spin–orbit coupling, which is left out, narrows the least direct gap by 0.24 eV, and may move the onsets by as much."]}, "run_times": {"this_property": ["HSE06 single point with band energies (9 atoms, 3×3×3 k-mesh, bands at 3 k-points): 24 s on 16 vCPUs (Intel Xeon).", "r²SCAN+rVV10 single point with independent-particle optics (9 atoms, 4×4×4 k-mesh, 108 bands, k·p interpolation between the k-points): 51 s on 4 vCPUs (Intel Xeon).", "r²SCAN+rVV10 single point with independent-particle optics (9 atoms, 4×4×4 k-mesh, 1 k-point for the optics, 21 empty bands): 37 s on 4 vCPUs (Intel Xeon).", "Together these used 12 vCPU-minutes."]}}